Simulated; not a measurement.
{"material": "amorphous SiO₂/largely crystalline HfO₂ with an oxide layer of 50% B and 50% In", "family": "dipole layers between amorphous silica and largely crystalline hafnia", "design": {"dopant": "B", "codopant": "In", "share": 50}, "added_cations_1e14_per_cm2": {"B": 3.63, "In": 3.63}, "method": "Learned potentials made this structure. NEP89 quenched the two films, and PET-MAD relaxed them, and then, with every mass set to 25 u, melted the middle of the stack at 5000 K, held it at 3200 K for 4.5 ps, cooled it to 1400 K in 9 ps and then to 100 K, and relaxed it. r²SCAN at 500 eV (PAW, Γ point, dipole correction) then relaxed it for up to 12 steps, towards 0.12 eV/Å. Atoms tagged 0 stayed where the potentials put them, and those tagged 2 moved as one body. The undoped stacks' and crystalline oxides' values were calculated beforehand in the DFT code, with the same PAW files. A threshold shift is the vacuum step of a blank, which is the same stack with a layer of HfO₂, less this stack's.", "check_against_measurements": "This method missed its check: for six elements, differences between mean shifts were 0.32 V off, where 0.25 was allowed and predicting no change gives 0.44. That supports a large change's direction, and not its size. The other quantities are unchecked. No measured shift was compared for B. No measured shift was compared for In.", "limits": "There is no silicon channel, gate metal or fixed charge, and the layer was put at the interface by hand. The potentials have no explicit long-range electrostatics. PET-MAD's energies favour large dipoles more than r²SCAN's do, so it probably exaggerates differences between layers. The slab's free faces can set its gap. The melt's height is fixed by an assumed volume for each oxide, which the added thickness mostly repeats.", "note": "This is one small glass. Its step scatters from glass to glass by 0.6 to 1.2 V, depending on the layer, so only the mean of many is a prediction. A state's shares are as the DFT code divides it among the atoms, and another division would give other shares.", "zero_of_the_shifts": "The blank only adds HfO₂ to HfO₂, which should shift nothing, yet its vacuum step lies 0.26 ± 0.05 V from that of the stack with no layer, for an unknown cause. So the zero of these shifts is unsure by about that much, and those from the blank were mostly more negative than the measured ones. This layer's mean shift is negative from the blank and positive from the stack with no layer, so the calculation doesn't show which way it moves a threshold.", "threshold_shift_of_all_cells_V": {"mean": -0.071, "standard_error": 0.074, "cells": 126, "mean_from_the_stack_with_no_layer": 0.189}, "r2SCAN": {"vacuum_step_hafnia_less_silica_eV": -0.889, "slab_gap_eV": 3.177, "highest_filled_state_shares": {"O": 0.96, "Si": 0.0, "Hf": 0.04, "In": 0.0, "B": 0.0}, "lowest_empty_state_shares": {"O": 0.55, "Si": 0.06, "Hf": 0.02, "In": 0.36, "B": 0.01}, "threshold_shift_V": -1.497, "largest_force_left_eV_per_angstrom": 0.108, "dopants": {"B": {"effective_coordination_number": 2.94, "oxygen_bond_angstrom": 1.373, "share_of_its_oxygens_on_Si": 0.0, "share_of_its_oxygens_on_Hf": 0.92}, "In": {"effective_coordination_number": 4.25, "oxygen_bond_angstrom": 2.111, "share_of_its_oxygens_on_Si": 0.5, "share_of_its_oxygens_on_Hf": 0.5}}, "Si_O_Si_bridges": 40, "oxygens_on_one_Si": 16, "O_O_bonds": 0}, "structure_from_the_learned_potentials": {"cell_angstrom": [10.5, 10.5, 29.0], "elements": "O Si Si Si O O O Si O O O Si Si O Si O Si Si Si O Si O O Si O O O Si Si O O O O O Si O O Si O O Si O O O O Si O O Si O O O O Si O Si O O O Si Si O O Si O O O O O O O O Hf O O Hf O O O O Hf O O Hf Hf O Hf O O O Hf O Hf O O O O O Hf O Hf O O O Hf O O Hf O O Hf Hf O O Hf O O O O Hf Hf O O O O Hf O Hf O O Hf O O O Hf O O O Hf O Hf O O Hf O In B B O O O O In In O B O O In B O O O O", "tags": "11100011111001000110111001011001110001011000001100101011000001110010000121212211121221122211111221212111221211112122221122111122221211222222112111111111111111111111", "positions_angstrom": [[4.25, 0.773, 13.744], [5.119, 0.206, 12.449], [6.402, 7.393, 9.199], [1.159, 3.825, 6.046], [6.919, 7.622, 6.062], [6.469, 1.469, 6.283], [9.97, 4.274, 10.034], [8.938, 3.611, 11.093], [1.268, 4.265, 13.866], [8.076, 10.494, 11.359], [1.143, 3.063, 17.8], [8.874, 3.632, 6.372], [10.361, 4.846, 8.547], [9.352, 8.611, 19.504], [3.841, 4.795, 5.85], [1.033, 4.197, 7.633], [7.846, 0.888, 6.961], [8.354, 0.964, 10.037], [4.051, 9.09, 10.079], [4.77, 3.497, 5.451], [6.904, 5.878, 11.648], [9.949, 0.956, 9.981], [5.792, 9.484, 13.226], [8.081, 8.376, 6.946], [1.217, 0.791, 8.283], [9.663, 3.04, 12.429], [1.856, 8.238, 7.464], [1.028, 1.636, 18.609], [0.589, 10.443, 9.501], [8.982, 2.022, 6.665], [10.392, 9.069, 8.916], [5.35, 5.404, 12.026], [5.558, 8.466, 10.034], [8.406, 9.444, 13.973], [2.26, 1.358, 7.18], [3.602, 4.779, 7.449], [3.718, 9.927, 8.674], [8.803, 0.013, 12.831], [2.317, 4.683, 5.258], [7.997, 2.503, 10.365], [3.204, 2.015, 13.78], [7.567, 8.204, 8.505], [1.594, 2.268, 6.032], [10.159, 4.002, 5.42], [4.715, 6.122, 5.528], [6.066, 3.047, 6.334], [2.22, 9.365, 13.366], [5.887, 1.485, 11.84], [0.318, 7.854, 7.939], [0.245, 6.421, 8.713], [1.534, 10.184, 10.803], [8.157, 9.908, 6.405], [3.105, 7.794, 10.267], [4.162, 3.597, 8.392], [5.078, 7.224, 14.289], [1.493, 10.466, 12.442], [7.372, 3.883, 5.81], [3.384, 2.216, 7.993], [7.768, 0.681, 8.546], [3.17, 9.232, 7.297], [5.41, 7.195, 6.538], [4.148, 4.032, 9.96], [6.976, 6.203, 10.084], [9.137, 2.725, 13.942], [5.585, 6.609, 8.053], [2.811, 0.039, 6.404], [4.123, 10.168, 11.282], [9.612, 7.793, 6.819], [8.996, 4.578, 7.694], [4.389, 8.449, 6.606], [5.712, 3.369, 7.906], [2.039, 1.503, 12.772], [4.204, 0.056, 23.314], [8.936, 5.994, 18.211], [5.676, 0.057, 21.929], [3.05, 10.446, 19.626], [2.911, 8.814, 23.686], [8.196, 7.055, 21.734], [2.769, 2.126, 15.368], [10.21, 4.728, 16.409], [5.828, 9.374, 17.792], [8.2, 3.556, 21.735], [9.594, 3.601, 19.327], [4.204, 3.556, 23.316], [6.788, 5.309, 22.22], [5.898, 1.534, 15.996], [8.174, 5.051, 16.248], [5.671, 7.058, 21.926], [0.105, 1.806, 23.737], [0.104, 8.808, 23.739], [6.992, 7.967, 14.207], [7.062, 5.372, 20.158], [0.177, 4.943, 18.44], [5.672, 4.769, 15.948], [8.218, 3.81, 14.674], [2.951, 0.057, 21.728], [5.352, 8.805, 23.742], [8.217, 1.342, 13.719], [9.456, 3.556, 23.317], [1.722, 6.497, 17.73], [1.538, 5.311, 22.215], [1.901, 8.832, 20.024], [6.997, 3.886, 17.638], [1.81, 1.59, 20.065], [1.541, 1.808, 22.213], [0.42, 7.06, 21.924], [2.19, 0.684, 17.881], [6.791, 1.806, 22.222], [7.57, 10.485, 17.774], [7.239, 1.708, 20.084], [4.178, 1.422, 16.872], [4.158, 5.556, 14.738], [5.676, 3.558, 21.929], [4.327, 6.022, 19.151], [1.54, 8.809, 22.212], [0.425, 0.058, 21.923], [0.103, 5.308, 23.739], [5.349, 5.308, 23.742], [6.866, 8.982, 19.983], [7.71, 3.557, 19.602], [9.454, 7.057, 23.316], [8.202, 0.05, 21.736], [1.355, 5.471, 20.045], [10.098, 0.94, 18.769], [6.595, 9.003, 15.957], [8.518, 10.434, 19.557], [2.949, 3.559, 21.732], [9.459, 0.054, 23.315], [8.162, 5.309, 23.69], [8.165, 1.809, 23.691], [7.957, 7.218, 19.575], [2.909, 5.313, 23.685], [6.234, 7.271, 18.208], [4.748, 0.477, 18.691], [6.79, 8.807, 22.219], [2.944, 7.066, 21.73], [0.424, 3.559, 21.924], [2.912, 1.81, 23.685], [4.201, 7.059, 23.314], [5.353, 1.806, 23.742], [2.602, 6.969, 19.596], [2.644, 4.953, 16.13], [8.162, 8.806, 23.692], [1.126, 3.476, 15.658], [1.793, 4.761, 11.55], [3.358, 5.968, 11.038], [2.468, 6.245, 16.61], [4.996, 7.12, 18.789], [4.651, 3.264, 17.566], [10.391, 0.039, 12.734], [3.214, 7.124, 15.898], [7.478, 7.048, 12.512], [5.212, 3.333, 11.656], [3.796, 8.959, 14.641], [4.221, 9.857, 16.45], [1.89, 4.962, 12.879], [2.834, 5.951, 13.249], [4.248, 8.336, 18.921], [7.473, 0.356, 15.585], [5.697, 3.932, 17.06], [10.267, 2.212, 14.973], [3.984, 3.407, 13.421], [7.736, 4.499, 11.758], [7.945, 6.682, 15.356]]}, "structure_after_r2SCAN": {"cell_angstrom": [10.5, 10.5, 29.0], "elements": "O Si Si Si O O O Si O O O Si Si O Si O Si Si Si O Si O O Si O O O Si Si O O O O O Si O O Si O O Si O O O O Si O O Si O O O O Si O Si O O O Si Si O O Si O O O O O O O O Hf O O Hf O O O O Hf O O Hf Hf O Hf O O O Hf O Hf O O O O O Hf O Hf O O O Hf O O Hf O O Hf Hf O O Hf O O O O Hf Hf O O O O Hf O Hf O O Hf O O O Hf O O O Hf O Hf O O Hf O In B B O O O O In In O B O O In B O O O O", "tags": "11100011111001000110111001011001110001011000001100101011000001110010000121212211121221122211111221212111221211112122221122111122221211222222112111111111111111111111", "positions_angstrom": [[4.173, 0.934, 13.578], [5.071, 0.332, 12.333], [6.398, 7.401, 9.192], [1.159, 3.825, 6.046], [6.919, 7.622, 6.062], [6.469, 1.469, 6.283], [9.905, 4.322, 10.026], [8.846, 3.649, 11.036], [1.049, 4.384, 13.638], [8.031, 10.523, 11.318], [0.954, 3.269, 17.589], [8.874, 3.632, 6.372], [10.361, 4.846, 8.547], [9.088, 8.82, 19.303], [3.841, 4.795, 5.85], [1.033, 4.197, 7.633], [7.846, 0.888, 6.961], [8.33, 0.995, 10.02], [4.033, 9.074, 10.058], [4.77, 3.497, 5.451], [6.867, 5.944, 11.64], [9.924, 0.999, 9.948], [5.918, 9.769, 13.151], [8.081, 8.376, 6.946], [1.217, 0.791, 8.283], [9.553, 3.067, 12.359], [1.856, 8.238, 7.464], [0.778, 1.838, 18.376], [0.55, 10.462, 9.486], [8.982, 2.022, 6.665], [10.392, 9.069, 8.916], [5.293, 5.535, 12.002], [5.543, 8.449, 10.042], [8.381, 9.508, 13.966], [2.26, 1.358, 7.18], [3.602, 4.779, 7.449], [3.718, 9.927, 8.674], [8.72, 0.074, 12.807], [2.317, 4.683, 5.258], [7.947, 2.538, 10.283], [3.104, 2.156, 13.61], [7.567, 8.204, 8.505], [1.594, 2.268, 6.032], [10.159, 4.002, 5.42], [4.715, 6.122, 5.528], [6.066, 3.047, 6.334], [2.093, 9.529, 13.366], [5.779, 1.558, 11.575], [0.318, 7.854, 7.939], [0.245, 6.421, 8.713], [1.472, 10.199, 10.789], [8.157, 9.908, 6.405], [3.063, 7.797, 10.163], [4.162, 3.597, 8.392], [4.906, 7.438, 13.991], [1.391, 10.587, 12.392], [7.372, 3.883, 5.81], [3.384, 2.216, 7.993], [7.768, 0.681, 8.546], [3.17, 9.232, 7.297], [5.41, 7.195, 6.538], [4.149, 4.078, 9.94], [6.998, 6.23, 10.076], [8.97, 2.797, 13.852], [5.585, 6.609, 8.053], [2.811, 0.039, 6.404], [4.068, 10.111, 11.287], [9.612, 7.793, 6.819], [8.996, 4.578, 7.694], [4.389, 8.449, 6.606], [5.712, 3.369, 7.906], [1.95, 1.634, 12.604], [3.91, 0.27, 23.071], [8.723, 6.172, 18.011], [5.382, 0.271, 21.686], [2.774, 10.643, 19.402], [2.617, 9.027, 23.443], [7.902, 7.269, 21.492], [2.604, 2.288, 15.17], [10.032, 4.909, 16.18], [5.587, 9.57, 17.678], [7.906, 3.77, 21.493], [9.363, 3.773, 19.075], [3.91, 3.77, 23.074], [6.494, 5.523, 21.978], [5.668, 1.708, 15.829], [7.998, 5.184, 16.076], [5.377, 7.271, 21.684], [-0.189, 2.02, 23.494], [-0.19, 9.021, 23.496], [6.856, 8.119, 14.101], [6.804, 5.577, 19.921], [-0.041, 5.122, 18.217], [5.508, 4.926, 15.687], [8.04, 3.919, 14.506], [2.657, 0.271, 21.485], [5.058, 9.019, 23.499], [8.054, 1.416, 13.619], [9.162, 3.77, 23.074], [1.54, 6.637, 17.469], [1.244, 5.524, 21.972], [1.626, 9.031, 19.779], [6.772, 4.071, 17.425], [1.527, 1.798, 19.84], [1.247, 2.022, 21.971], [0.126, 7.273, 21.681], [1.94, 0.883, 17.664], [6.497, 2.02, 21.979], [7.34, 10.655, 17.571], [6.987, 1.921, 19.84], [3.964, 1.642, 16.72], [4.033, 5.735, 14.484], [5.382, 3.771, 21.687], [4.053, 6.198, 18.929], [1.246, 9.023, 21.969], [0.131, 0.272, 21.68], [-0.191, 5.522, 23.496], [5.055, 5.522, 23.5], [6.6, 9.194, 19.738], [7.481, 3.762, 19.385], [9.16, 7.271, 23.074], [7.908, 0.264, 21.493], [1.066, 5.705, 19.818], [9.84, 1.153, 18.513], [6.293, 9.122, 15.817], [8.291, 10.645, 19.347], [2.655, 3.773, 21.49], [9.165, 0.268, 23.073], [7.868, 5.523, 23.447], [7.871, 2.023, 23.448], [7.708, 7.406, 19.342], [2.615, 5.526, 23.443], [5.975, 7.443, 18.014], [4.502, 0.696, 18.54], [6.496, 9.021, 21.977], [2.65, 7.28, 21.488], [0.13, 3.773, 21.681], [2.618, 2.023, 23.442], [3.907, 7.272, 23.072], [5.059, 2.02, 23.5], [2.34, 7.174, 19.361], [2.473, 5.124, 15.834], [7.868, 9.02, 23.45], [0.957, 3.646, 15.449], [1.692, 4.791, 11.334], [3.303, 5.958, 10.888], [2.337, 6.387, 16.39], [4.739, 7.291, 18.593], [4.417, 3.508, 17.337], [10.299, 0.188, 12.702], [3.163, 7.263, 15.751], [7.483, 7.091, 12.501], [5.276, 3.456, 11.634], [3.662, 9.098, 14.592], [3.979, 10.07, 16.349], [1.718, 5.038, 12.658], [2.652, 6.04, 13.035], [4.007, 8.52, 18.761], [7.2, 0.471, 15.42], [5.489, 4.124, 16.824], [10.091, 2.328, 14.903], [3.883, 3.55, 13.259], [7.587, 4.485, 11.712], [7.759, 6.852, 15.29]]}, "run_times": ["melt and quench of 2 cells with the learned potential PET-MAD, 64 runs (164 atoms): 2,041 to 6,182 s each on 4 vCPUs (AMD EPYC, Intel Xeon).", "r²SCAN relaxation, 128 runs (164 atoms): 115 to 1,090 s each on 16 vCPUs (AMD EPYC, Intel Xeon).", "HSE06 single point, 4 runs (164 atoms): 442 to 849 s each on 16 vCPUs (AMD EPYC, Intel Xeon)."]}